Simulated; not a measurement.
{"formula": "Pb2(CO3)Cl2", "space_group": "P4/mbm", "property": "orbital make-up of the electronic states", "method": {"name": "r²SCAN, with Löwdin's projections of the states", "program": "our DFT code", "known_error": "In our tests on 61 crystals, our DFT code and VASP agreed within 0.05 eV on a centre and 1 point on a share nine times in ten, but another choice of orbitals often changes a share by 10 to 60% of itself, and typically moves a centre by 0.1 eV, or by 0.3 for an early metal's d and 0.7 for a metal's p."}, "notes": ["Our DFT code projects the states on free atoms' orbitals, made orthogonal by Löwdin's method, and our own script averages over energy, so counts and shares are approximate.", "A shell's centre is the mean energy of the middle 80% of its filled states, over all its element's atoms, and its marks are the means around their 10% and 90% points. Its count includes its share of the bonds, so a formally empty shell has one too.", "What a shell has below the lowest energy that is counted, as in the 2s bands of N, O and F, is left out, so its count can be short.", "Energies are from the valence-band top, and states are counted down to −12 eV, or −17 for Pb 6s. A shell may have gaps between its marks, so its centre is a mean and needn't be a level. Weight in a distant band can pull a mark far out, and the centre too.", "The shares of the highest filled and the lowest empty state are means over any states that are degenerate with them. Those within 0.3 eV can differ, since a flatter band nearby can outweigh that state.", "The rest of the states lies in shells that aren't named, such as most elements' outer s, or in no orbital, as between the atoms.", "These states are calculated without spin–orbit coupling, which would split Pb 6p.", "The remaining notes are on the crystal's structure and ground state.", "The gap in r²SCAN is typically 20 to 30% too narrow, by our tests.", "With spin–orbit coupling a gap in r²SCAN is usually too narrow, so it needn't be nearer the real one than the gap without."], "values": {"filled_shells": {"Pb 6s": {"electrons_per_atom": 1.9, "centre_eV": -5.44, "lower_mark_eV": -8.2, "upper_mark_eV": -0.7}, "Pb 6p": {"electrons_per_atom": 0.9, "centre_eV": -2.91, "lower_mark_eV": -6.9, "upper_mark_eV": -1.2}, "C 2p": {"electrons_per_atom": 1.4, "centre_eV": -5.99, "lower_mark_eV": -7.0, "upper_mark_eV": -5.0}, "O 2p": {"electrons_per_atom": 4.7, "centre_eV": -3.36, "lower_mark_eV": -7.5, "upper_mark_eV": -0.7}, "Cl 3p": {"electrons_per_atom": 5.5, "centre_eV": -1.45, "lower_mark_eV": -3.0, "upper_mark_eV": -0.6}}, "shares_within_0.3_eV_of_the_valence_band_top_percent": {"Cl 3p": 48, "O 2p": 32, "Pb 6s": 17, "Pb 6p": 2, "the rest": 1}, "shares_within_0.3_eV_of_the_conduction_band_bottom_percent": {"Pb 6p": 73, "C 2p": 7, "O 2p": 2, "Cl 3p": 2, "Pb 6s": 1, "the rest": 14}, "shares_of_the_highest_filled_state_percent": {"Cl 3p": 47, "O 2p": 30, "Pb 6s": 22, "Pb 6p": 1, "the rest": 1}, "shares_of_the_lowest_empty_state_percent": {"Pb 6p": 76, "O 2p": 2, "Pb 6s": 1, "Cl 3p": 1, "C 2p": 1, "the rest": 20}}, "structure": {"cell": {"a": 8.156, "c": 8.936}, "sites": [["Pb", "8k", 0.1656, 0.6656, 0.2587], ["C", "4g", 0.3222, 0.8222, 0], ["O", "4g", 0.2093, 0.7093, 0], ["O", "8k", 0.3725, 0.8725, 0.1276], ["Cl", "4e", 0, 0, 0.2412], ["Cl", "4h", 0.3516, 0.8516, 0.5]], "relaxed_in": "r²SCAN", "starting_structure": "a measured one from the Crystallography Open Database"}, "ground_state": {"method": "r²SCAN", "program": "our DFT code", "energy_above_hull_meV_per_atom": 0, "magnetic_order": "none"}, "run_times": {"this_property": ["Our DFT code, r²SCAN single point with density of states (32 atoms, 3×3×3 k-mesh, 7×7×7 k-mesh for the density of states): 39 s on 16 vCPUs (AMD EPYC)."]}}